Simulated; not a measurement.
{"defect": "interstitial O", "place": "0.6 Å into the Si from interface 1, Si(001) under Si₄O₅N₂", "stack": "Si₄O₅N₂ on Si(001)", "series": ["interstitial O in a stack of Si₄O₅N₂ on Si(001), by its depth at interface 1, Si(001) under Si₄O₅N₂"], "model": "The clean cell has 236 atoms and is 11.5 × 11.5 Å in the plane. It repeats 18 Å of Si and 11 Å of amorphous Si₄O₅N₂, with no vacuum. In the plane the Si has r²SCAN's lattice constant (a = 5.444 Å). The film is one small, fully bonded network of about 2.4 g/cm³, which stands in for the glass. The channel's atoms with one, two and three bonds to O or N number 4, 4 and 1 at interface 1, and 4, 5 and 3 at interface 2. The cell is one of 48 networks that were annealed by switching bonds under a model of springs, with six H atoms on chosen sorts of site. The learned potential PET-MAD relaxed the lowest, and r²SCAN chose among eight for a low energy, a clean gap, a small field in the channel and a usual density. The cell was aged until 47 anneals and pushes with PET-MAD proposed nothing that r²SCAN put 0.01 eV lower. r²SCAN then relaxed its atoms and its period. A real interface has many local structures, and this is only one.", "method": "Plane-wave PAW DFT in our DFT code, with waves that fade out about a cutoff of 510 eV and end at 561, the one k-point (¼, ¼, ¼) and 0.01 eV of Gaussian smearing. The meta-GGA r²SCAN and the screened hybrid HSE06 each relaxed all the atoms, at a fixed lattice. The learned potential PET-MAD, which knows no charge, relaxed 78 starts near this site and proposed 17 forms. Rough neutral single points, and then the relaxed states' orbitals, suggested which charges could be stable with the Fermi level between about -1.6 and 2.7 eV on HSE06's scale below. No charge past ±4 was tried, nor past ±2 in a cell that differs from the clean one only by an O atom or an added H. r²SCAN relaxed the likeliest forms, and some that were built by rule, with the charge +1, 0, −1 or −2. In each charge that it held, it also relaxed any new form among the lowest two that another learned potential found from those forms and 32 or more distortions. That search had two rounds, whose starts and forms are counted together, repeats included. The second had more and other distortions, and handed up to twice as many forms to r²SCAN. HSE06 relaxed the lowest of them and further starts, with the charge +1, 0, −1 or −2. Each charge's lowest state was then solved again, in every functional, with a free spin and a search for lower electronic states. A charge counts only if it stays at the defect. Its periodic images are removed by this study's own solution of Komsa and Pasquarello's model, with a Gaussian charge and a fitted dipole between layers of calculated permittivity, lined up at the far atoms. As a check, HSE06 relaxed each state again in a cell of twice the area, without that search. A layer's band edges are calculated apart, in the same functional on a k-mesh, and lined up by the potential at its inner atoms. They are the bulk material's, and lack a thin layer's confinement, though a monolayer's are those of the lone sheet. A crystal's have r²SCAN's shift from spin–orbit coupling, which nothing else has, and a glass's lie in the tails of its bands. No energy has vibrations or temperature.", "known_errors": "Against 10 measured levels of dangling bonds at Si and SiC under SiO₂, HSE06 was 0.58 eV off on average (28% of the gap). That failed our check, as it did no better between like cases than predicting no change. On Si its +1/0 levels were on average 0.31 eV too low (28%), and its 0/−1 levels 0.13 eV too high (12%). On SiC those of a C adatom over a second-layer C, which may not be the measured centre, were 2.01 eV too high (62%). Against 46 measured levels of main-group defects in bulk crystals, placed in the middle of such stacks' channels, HSE06 gave a value for 43, and was 0.13 eV off on average (7% of the gap). That missed our marks, but beat predicting no change between like cases. Against 24 measured levels of transition metals placed likewise, HSE06 was 0.18 eV off on average (13% of the gap). That passed our check. Against 9 measured levels in insulators, which are less surely assigned, HSE06 gave a value for 7, and was 0.54 eV off on average (8% of the insulator's calculated gap), mostly too low. That missed our marks, but beat predicting no change between like cases. Against 36 measured valence offsets at insulators, HSE06 was 0.73 eV off on average (36% of their size), mostly too low. That missed our marks, but beat predicting no change between like cases. HSE06's isotropic hyperfine couplings were a median of 22% from 9 measured ones. That missed our marks, but beat predicting no change between like cases. A 4×4 k-mesh moved r²SCAN's formation energies of seven defects by up to 0.03 eV (about 1%) in a stack on Si that is 12 Å wide, and a Si vacancy's by 0.18 eV (about 5%) in one of 11 Å. The search for forms had one round unless the method says two, and it can miss a lower one, above all in a glass. After one round, a harder search put some charge over 0.1 eV lower in r²SCAN in 18 of 70 random defects, by 0.55 eV on average (19% of those formation energies) and up to 1.3. After two, a third round did so in 8 of 50 others, by 0.47 eV on average (23% of those formation energies) and up to 1.0. A state with fewer than two unpaired electrons had our DFT code's light search for lower electronic states, and its standard one lowered none of 180 such states. In 139 defects, VASP's r²SCAN levels on the same structures differed by 0.02 eV on average (0.8% of the first layer's HSE06 gap).", "notes": ["None of the other charges that were tried gave HSE06 a deep level in that range. This cell can't show a shallow level."], "conventions": "Edges, levels and orbitals count from each functional's own valence edge of Si, where that layer comes nearest to the defect. A formation energy has the Fermi level there, and exchanges atoms with O₂ molecules. Atoms keep their numbers in the clean stack. The near atoms' places count from the defect's centre, with z across the layers. Each is at its periodic image nearest that, so a bond may cross the cell's edge. An IAO charge is an atom's charge in our DFT code's intrinsic atomic orbitals.", "band_edges_eV": {"HSE06": {"Si": {"valence": 0.0, "conduction": 1.13}, "amorphous Si₄O₅N₂": {"valence": -2.49, "conduction": 3.51}}, "HISS": {"Si": {"valence": 0.0, "conduction": 1.41}, "amorphous Si₄O₅N₂": {"valence": -2.82, "conduction": 4.04}}, "TASK": {"Si": {"valence": 0.0, "conduction": 1.0}, "amorphous Si₄O₅N₂": {"valence": -2.37, "conduction": 4.25}}, "r²SCAN": {"Si": {"valence": 0.0, "conduction": 0.76}, "amorphous Si₄O₅N₂": {"valence": -2.1, "conduction": 2.94}}, "G₀W₀ from HSE06, in the bulk crystal, on HSE06's scale, with no like correction to the defect's levels": {"known_error": "G₀W₀'s edges aren't shown to be better than the hybrids'. It has no vertex terms or vibrations, its gap of Si is 1.41 eV, or 26% over the 1.12 measured at room temperature, and a start from r²SCAN made seven crystals' gaps 6 to 15% narrower.", "Si": {"valence": -0.55, "conduction": 0.86}}}, "lowest held charges as the Fermi level rises through the gap of Si": {"HSE06": ["0"], "HISS": ["0"], "TASK": ["0"], "r²SCAN": ["0"]}, "charge_states": [{"charge": "0", "formation_energy_eV": {"HSE06": -4.55, "HISS": -4.93, "r²SCAN": -4.74}, "in_HSE06": {"net_spin_moment_mu_B": 0, "atoms": [{"atom": "O237", "bonds_angstrom": {"Si110": 1.629, "Si109": 1.633}, "bond_angles_degrees": [148.1], "iao_charge": -0.9}, {"atom": "Si109", "bonds_angstrom": {"O222": 1.625, "O237": 1.633, "Si105": 2.366, "Si100": 2.422}, "bond_angles_degrees": [102.1, 106.0, 107.2, 107.8, 110.8, 121.7], "iao_charge": 1.06, "iao_charge_in_the_clean_stack": 0.55}, {"atom": "Si110", "bonds_angstrom": {"O237": 1.629, "O224": 1.629, "Si101": 2.317, "Si102": 2.358}, "bond_angles_degrees": [105.0, 105.0, 107.1, 107.7, 115.4, 116.2], "iao_charge": 1.06, "iao_charge_in_the_clean_stack": 0.55}], "new_bonds_angstrom": {"Si109–O237": 1.63, "Si110–O237": 1.63}, "broken_bonds_angstrom": {"Si109–Si110": 3.14}, "largest_move_of_a_host_atom_angstrom": {"within 5 Å": 0.38, "beyond": 0.09}, "included_correction_for_periodic_images_eV": 0.0, "near_atoms_angstrom": {"O237": [0.0, 0.0, 0.0], "Si110": [-0.03, 1.53, -0.55], "Si109": [0.04, -1.6, -0.34], "O222": [0.34, -2.25, 1.11], "O224": [-0.34, 2.51, 0.72], "O231": [-2.18, -0.3, 2.04], "Si102": [2.07, 1.85, -1.58], "Si101": [-1.88, 1.73, -1.93], "Si105": [1.96, -1.92, -1.69], "Si100": [-1.98, -2.11, -1.58], "O206": [-0.38, 1.41, 3.13], "Si169": [0.1, 2.75, 2.25], "Si176": [-1.27, 0.01, 3.35], "Si95": [1.99, -0.01, -3.08], "Si92": [-1.9, -0.25, -3.13], "O191": [-0.36, -1.39, 3.49], "Si180": [0.23, -2.71, 2.65]}}, "change of HSE06's formation energy in a cell of twice the area, eV": -0.02, "higher_forms_without_the_electronic_search": {"r²SCAN": [{"eV_higher": 0.74, "net_spin_moment_mu_B": 0, "new_bonds_angstrom": {"Si100–O237": 1.64, "Si109–O237": 1.63}, "broken_bonds_angstrom": {"Si100–Si109": 3.08}}, {"eV_higher": 1.32, "net_spin_moment_mu_B": 0, "new_bonds_angstrom": {"Si102–O237": 1.63, "Si110–O237": 1.62}, "broken_bonds_angstrom": {"Si102–Si110": 3.08}}]}}], "HSE06's levels beyond that range, without the electronic search, eV": {"0/−1": 4.53, "0/−2": 2.86}, "charges_tried_and_not_held": {"HSE06": {"+1": "a hole lay in the stack's own filled states, wholly or in part"}, "r²SCAN": {"+1": "a hole lay in the stack's own filled states, wholly or in part"}}, "agreement_of_the_functionals": {"formation_energies_of_one_sign": "1 of 1"}, "run_times": ["r²SCAN relaxation in our DFT code, 20 runs (236 to 237 atoms): 60 to 867 s each on 16 vCPUs (AMD EPYC, Intel Xeon).", "search of the defect's forms with the learned potential PET-MAD, 2 runs (237 atoms): 322 to 397 s each on 16 vCPUs (Intel Xeon).", "r²SCAN single point with a search for lower states in our DFT code, 4 runs (236 to 237 atoms): 93 to 240 s each on 16 vCPUs (AMD EPYC, AMD EPYC 9755, Intel Xeon 6975P-C).", "r²SCAN rough single points on the proposed forms in our DFT code, 5 runs (237 atoms): 36 to 351 s each on 16 vCPUs (AMD EPYC 9755, Intel Xeon).", "relaxations with a learned potential, and not DFT, 6 runs (237 atoms): 7 to 20 s each on one shared H100.", "HSE06 relaxation in our DFT code, 5 runs (236 to 237 atoms): 207 to 976 s each on 16 vCPUs (AMD EPYC, Intel Xeon, Intel Xeon 6975P-C, Intel Xeon Platinum 8488C).", "HSE06 single point with a search for lower states in our DFT code (236 atoms): 29 s on one H200.", "HSE06 single point with a search for lower states in our DFT code (237 atoms): 30 s on one H100.", "HISS single point with a search for lower states in our DFT code (237 atoms): 532 s on 32 vCPUs (AMD EPYC).", "HISS single point with a search for lower states in our DFT code (236 atoms): 48 s on one H200.", "TASK single point with a search for lower states in our DFT code, 2 runs (236 to 237 atoms): 90 to 140 s each on 16 vCPUs (AMD EPYC).", "HSE06 relaxation in our DFT code (472 atoms): 36 s on one H200.", "HSE06 relaxation in our DFT code (473 atoms): 672 s on 32 vCPUs (AMD EPYC)."]}